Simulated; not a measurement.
{"material": "Hf0.5Zr0.5O2 with Al on 6.25% of the cation sites, Ce on 3.12% of the cation sites and compensating vacancies on 1.56% of the O sites, stress-free", "series": ["Hf0.5Zr0.5O2 with 2 Al on cation sites, 1 X on cation sites and 1 anion vacancy, in a cell of 32 formula units, stress-free: the element X changes", "Fluorite oxides with 2 Al on cation sites, 1 Ce on cation sites and 1 anion vacancy, in a cell of 32 formula units, stress-free: the host changes", "Hf0.5Zr0.5O2 with 2 X on cation sites, 1 Ce on cation sites and 1 anion vacancy, in a cell of 32 formula units, stress-free: the element X changes", "Hf0.5Zr0.5O2 with 2n Al on cation sites, n Ce on cation sites and n anion vacancies, in a cell of 32 formula units, stress-free: the number n changes"], "method": "Plane-wave PAW DFT in our DFT code, with static nuclei, in a neutral periodic cell of 32 formula units, Zr15Hf14Al2CeO63. Structures were searched with the learned potential PET-MAD, which also proposed the steps, and relaxed on r²SCAN+rVV10's forces at the k-point (¼, ¼, ¼). Values in r²SCAN, PBEsol and LDA are each relaxed again in that functional, on its own lattice, and HSE06's are single points on the r²SCAN+rVV10 structures. Energies, gaps and charges are taken on four k-points that include Γ, after a search for lower electronic states, which also tries spin in the main method, and in the others if the gap is narrow. A gap is between the last filled and the first empty level there, a defect's included. The smooth cutoff is centred at 570 eV, or 510 eV in HSE06. The cell's edges are free and its angles held. The polar phase's long axis is a, its polar and spacer layers alternate along b, and its polar axis is c. Space groups are those of the pure oxides. The starting state was tested for a plateau by relaxing its atoms further, towards 0.001 eV/Å, and then its cell if they moved, and any fall of over 0.5 meV per formula unit was kept. The reversed states and any minimum on a route weren't tested so. The cations are in one fixed quasi-random arrangement. Coordinations are Hoppe's effective ones, with their weighted bond lengths. The dopants' and vacancies' sites aren't searched again in the reversed state, so it can differ in energy. Uniform reversal is a climbing elastic band on which the rows of anions along c are held in step, as is the ions' net shift along a and b. The atoms are otherwise free. A barrier is its top over the starting state. That top wasn't tested for a second unstable direction, so a lower way may lie beside it. The polarisation is half the charge that a reversal moves along c, by Berry phases. Those phases, and the images' and the reversed state's energies, are at (¼, ¼, ¼). The steepest slope is the field along c at which the band's own path would run downhill throughout. Nothing is relaxed in a field, so it only estimates the intrinsic coercive field. Real films switch by nuclei and moving walls, at lower fields. The free path holds no atoms, and its barrier depends on the cell's size. It was searched with PET-MAD, on which its way between the saddles rests. The other methods have only the saddle that is highest in the main one.", "known_errors": ["The checks against measurements give mean differences, for r²SCAN+rVV10 unless another method is named. Our marks were set beforehand. A value's is in brackets, and changes between compositions or stresses have to be within 50% of their size, with 80% going the right way.", "The polarisation by the tetragonal route, against spontaneous ones inferred from Y-doped HfO2 films: 12% off on 3 values (mark 20%). This met our marks.", "That polarisation, against √3 times the remanent one of (111) HfO2 films with Ce, Y or Zr: 2.1 times as large on 5 values (mark 20%); the changes are 46% off; 2 of 2 go the right way. This missed our marks. A remanent value counts only the part of a film that is polar and switches.", "The steepest slope of a uniform reversal's energy against its polarisation, on the route where it's least, against the coercive fields along c of (111) HfO2 films with Ce, Y or Zr: 7.7 times as large on 5 values (mark 50%). This missed our marks. Films switch by nuclei and moving walls.", "Barriers have no measured values. Other dopants weren't checked, nor the effects of vacancies or strain.", "VASP's r²SCAN+rVV10 differs by 4% on 22 barriers (of 74 meV per formula unit on average).", "In undoped crystals, on 24 barriers (of 106 meV per formula unit on average), the differences from the RPA are 5% for r²SCAN+rVV10, 7% for r²SCAN, 5% for PBEsol, 9% for LDA and 12% for HSE06.", "The free path is searched twice, the second time harder, and the lower sound one is kept. ", "Our DFT code warns that the Berry phases' mesh is coarse, but 2×2×4 k-points changed 15 polarisations by 0.3% at most.", "Another quasi-random arrangement of the dopants changed 48 uniform barriers by 11% on average, and 37 meV per formula unit at most."], "starting_state": {"r²SCAN+rVV10": {"a_b_c_A": [5.248, 5.033, 5.05], "volume_per_cation_site_A3": 33.34, "by_element": {"Al": {"coordination": 5.7, "bond_A": 1.957, "bader_charge_e": 2.6}, "Hf": {"coordination": 6.5, "bond_A": 2.12, "bader_charge_e": 2.72}, "Zr": {"coordination": 6.6, "bond_A": 2.14, "bader_charge_e": 2.69}, "Ce": {"coordination": 5.8, "bond_A": 2.24, "bader_charge_e": 2.37}, "O": {"coordination": 3.3, "bond_A": 2.119, "bader_charge_e": -1.36}}, "mean_anion_shifts_from_fluorite_A": {"tetragonal_along_a": 0.365, "polar_along_c": 0.252, "antipolar_along_c": 0.286}}, "gap_eV": {"r²SCAN+rVV10": 1.98, "HSE06": 3.48}}, "uniform_reversal": {"by the tetragonal structure": {"motion": "The threefold oxygens go back through their fluorite sites, and the same layers end polar.", "barrier_meV_per_formula_unit": {"r²SCAN+rVV10": 34.9, "r²SCAN": 29.7, "PBEsol": 33.4, "LDA": 39.8, "HSE06": 26.9}, "polarisation_uC_per_cm2": {"r²SCAN+rVV10": 45.6, "r²SCAN": 43.5, "PBEsol": 46.3, "LDA": 48.7}, "steepest_slope_as_a_field_there_and_back_MV_per_cm": {"r²SCAN+rVV10": [11.1, 9.8], "r²SCAN": [10.3, 9.2], "PBEsol": [10.8, 9.0], "LDA": [16.8, 17.3]}, "reversed_state's_energy_meV_per_formula_unit": {"r²SCAN+rVV10": 18.1, "r²SCAN": 15.7, "PBEsol": 15.6, "LDA": 17.9}, "r²SCAN+rVV10": {"tetragonal_minimum": "a distorted one, in which only 51% of the Hf and Zr that could have eight bonds keep them", "note": "A structure on the way lies below both polar states, so they're only metastable against it.", "anions'_mean_travel_against_the_cations_A": 0.497, "effective_charge_of_an_anion_over_that_travel_e": -1.94, "images": {"charge_switched_uC_per_cm2": [0.0, 6.4, 13.0, 19.4, 29.2, 36.9, 43.1, 49.2, 56.8, 66.2, 73.6, 83.6, 91.3], "energy_meV_per_formula_unit": [0.0, 7.9, 21.8, 26.4, 17.8, 3.2, -5.0, 4.6, 19.9, 31.6, 35.2, 26.9, 18.1], "largest_force_left_eV_per_A": 0.05}}, "top": {"r²SCAN+rVV10": {"a_b_c_A": [5.258, 5.06, 5.062], "volume_per_cation_site_A3": 33.66, "by_element": {"Al": {"coordination": 4.3, "bond_A": 1.867, "bader_charge_e": 2.59}, "Hf": {"coordination": 6.2, "bond_A": 2.112, "bader_charge_e": 2.72}, "Zr": {"coordination": 6.3, "bond_A": 2.13, "bader_charge_e": 2.69}, "Ce": {"coordination": 6.2, "bond_A": 2.252, "bader_charge_e": 2.39}, "O": {"coordination": 3.1, "bond_A": 2.103, "bader_charge_e": -1.37}}, "mean_anion_shifts_from_fluorite_A": {"tetragonal_along_a": 0.34, "polar_along_c": -0.144, "antipolar_along_c": -0.133}}, "gap_eV": {"r²SCAN+rVV10": 2.21, "HSE06": 3.76}}}, "with the layers changing roles": {"motion": "The spacer layers turn polar as the polar ones turn into spacers. Halfway is the Pbcn structure, or the tetragonal one where the antipolar shift vanishes.", "barrier_meV_per_formula_unit": {"r²SCAN+rVV10": 45.3, "r²SCAN": 42.1, "PBEsol": 41.3, "LDA": 40.7, "HSE06": 41.0}, "polarisation_uC_per_cm2": {"r²SCAN+rVV10": 46.7, "r²SCAN": 44.4, "PBEsol": 46.9, "LDA": 49.2}, "steepest_slope_as_a_field_there_and_back_MV_per_cm": {"r²SCAN+rVV10": [10.1, 10.1], "r²SCAN": [10.0, 8.6], "PBEsol": [9.7, 8.9], "LDA": [9.1, 10.3]}, "reversed_state's_energy_meV_per_formula_unit": {"r²SCAN+rVV10": 16.3, "r²SCAN": 16.1, "PBEsol": 14.4, "LDA": 14.1}, "antipolar_shift_near_halfway_A": {"r²SCAN+rVV10": 0.04, "r²SCAN": 0.04, "PBEsol": 0.04, "LDA": 0.04}, "r²SCAN+rVV10": {"anions'_mean_travel_against_the_cations_A": 0.504, "effective_charge_of_an_anion_over_that_travel_e": -1.96, "images": {"charge_switched_uC_per_cm2": [0.0, 5.0, 10.2, 15.7, 21.5, 25.7, 36.9, 49.2, 59.4, 68.4, 73.2, 79.4, 84.4, 88.5, 93.4], "energy_meV_per_formula_unit": [0.0, 4.3, 14.2, 25.1, 31.8, 32.8, 28.5, 30.6, 40.0, 45.5, 43.9, 37.1, 29.3, 20.5, 16.3], "largest_force_left_eV_per_A": 0.06}}, "top": {"r²SCAN+rVV10": {"a_b_c_A": [5.238, 5.056, 5.06], "volume_per_cation_site_A3": 33.5, "by_element": {"Al": {"coordination": 5.0, "bond_A": 1.926, "bader_charge_e": 2.59}, "Hf": {"coordination": 6.1, "bond_A": 2.11, "bader_charge_e": 2.73}, "Zr": {"coordination": 6.3, "bond_A": 2.134, "bader_charge_e": 2.69}, "Ce": {"coordination": 6.4, "bond_A": 2.266, "bader_charge_e": 2.37}, "O": {"coordination": 3.1, "bond_A": 2.111, "bader_charge_e": -1.37}}, "mean_anion_shifts_from_fluorite_A": {"tetragonal_along_a": 0.32, "polar_along_c": -0.114, "antipolar_along_c": 0.124}}, "gap_eV": {"r²SCAN+rVV10": 2.05, "HSE06": 3.57}}}, "across the cation planes": {"motion": "The threefold oxygens go on through a plane of cations, by the Pbcm structure. That moves charge the opposite way to the other two routes.", "barrier_meV_per_formula_unit": {"r²SCAN+rVV10": 146.5, "r²SCAN": 161.9, "PBEsol": 145.8, "LDA": 137.6, "HSE06": 178.4}, "polarisation_uC_per_cm2": {"r²SCAN+rVV10": 74.3, "r²SCAN": 76.0, "PBEsol": 74.4, "LDA": 74.2}, "steepest_slope_as_a_field_there_and_back_MV_per_cm": {"r²SCAN+rVV10": [14.3, 15.2], "r²SCAN": [15.7, 16.4], "PBEsol": [14.7, 15.0], "LDA": [14.5, 15.0]}, "reversed_state's_energy_meV_per_formula_unit": {"r²SCAN+rVV10": 25.3, "r²SCAN": 24.4, "PBEsol": 22.1, "LDA": 22.4}, "r²SCAN+rVV10": {"anions'_mean_travel_against_the_cations_A": 0.769, "effective_charge_of_an_anion_over_that_travel_e": -2.04, "images": {"charge_switched_uC_per_cm2": [0.0, 8.3, 20.6, 36.4, 55.3, 75.9, 97.2, 115.5, 130.8, 141.5, 148.6], "energy_meV_per_formula_unit": [0.0, 9.3, 44.4, 89.8, 132.5, 146.6, 133.2, 99.5, 57.3, 31.3, 25.3], "largest_force_left_eV_per_A": 0.04}}, "top": {"r²SCAN+rVV10": {"a_b_c_A": [5.252, 4.989, 4.942], "volume_per_cation_site_A3": 32.38, "by_element": {"Al": {"coordination": 5.3, "bond_A": 1.932, "bader_charge_e": 2.59}, "Hf": {"coordination": 6.4, "bond_A": 2.122, "bader_charge_e": 2.71}, "Zr": {"coordination": 6.2, "bond_A": 2.133, "bader_charge_e": 2.67}, "Ce": {"coordination": 5.6, "bond_A": 2.231, "bader_charge_e": 2.35}, "O": {"coordination": 3.1, "bond_A": 2.104, "bader_charge_e": -1.36}}, "mean_anion_shifts_from_fluorite_A": {"tetragonal_along_a": 0.388, "polar_along_c": 0.63, "antipolar_along_c": 0.64}}, "gap_eV": {"r²SCAN+rVV10": 1.91, "HSE06": 3.49}}}}, "easiest_uniform_route": {"r²SCAN+rVV10": "by the tetragonal structure", "r²SCAN": "by the tetragonal structure", "PBEsol": "by the tetragonal structure", "LDA": "by the tetragonal structure or with the layers changing roles (within 2 meV)", "HSE06": "by the tetragonal structure"}, "lowest_free_path_found": {"search": "PET-MAD relaxed 14 paths, towards 3 reversed states. The one that was kept, by its r²SCAN+rVV10 top, began as the route by the tetragonal structure, taken as a moving front. It has 2 high summits in PET-MAD, of which r²SCAN+rVV10 refined 1.", "barrier_meV_per_formula_unit": {"r²SCAN+rVV10": 26.6, "r²SCAN": 23.4, "PBEsol": 24.3, "LDA": 25.0, "HSE06": 19.3}, "r²SCAN+rVV10": {"barrier_eV_per_cell": 0.85, "barrier_over_the_lowest_uniform_one": 0.76, "rows_of_oxygen_at_the_top": {"under a fifth of the way": 0, "on their way": 3, "over four fifths of the way": 5}}, "top": {"r²SCAN+rVV10": {"a_b_c_A": [5.246, 5.055, 5.063], "volume_per_cation_site_A3": 33.57, "by_element": {"Al": {"coordination": 5.1, "bond_A": 1.9, "bader_charge_e": 2.59}, "Hf": {"coordination": 6.3, "bond_A": 2.12, "bader_charge_e": 2.72}, "Zr": {"coordination": 6.3, "bond_A": 2.129, "bader_charge_e": 2.69}, "Ce": {"coordination": 6.4, "bond_A": 2.255, "bader_charge_e": 2.39}, "O": {"coordination": 3.1, "bond_A": 2.108, "bader_charge_e": -1.37}}, "mean_anion_shifts_from_fluorite_A": {"tetragonal_along_a": 0.336, "polar_along_c": -0.141, "antipolar_along_c": -0.133}}, "gap_eV": {"r²SCAN+rVV10": 2.2, "HSE06": 3.74}}}, "changes": {"from": "Hf0.5Zr0.5O2, stress-free", "the barrier to uniform reversal by the tetragonal structure, in meV per formula unit": {"r²SCAN+rVV10": -27.3, "r²SCAN": -31.4, "PBEsol": -25.8, "LDA": -17.1, "HSE06": -32.5, "methods_agree_on_the_sign": "yes"}, "the barrier to uniform reversal with the layers changing roles, in meV per formula unit": "Not compared, as the two cases' bands pass by different structures halfway.", "the barrier to uniform reversal across the cation planes, in meV per formula unit": {"r²SCAN+rVV10": -1.7, "r²SCAN": 0.1, "PBEsol": -6.6, "LDA": -10.7, "HSE06": -3.1, "methods_agree_on_the_sign": "too close to tell"}, "the barrier on the lowest free path found, in meV per formula unit": {"methods_agree_on_the_sign": "yes", "note": "The two paths lead to different reversed states, by different routes, which the methods can rank differently."}, "the polarisation that reverses by the tetragonal structure, in μC/cm²": {"r²SCAN+rVV10": -8.2, "r²SCAN": -8.5, "PBEsol": -8.2, "LDA": -8.0, "methods_agree_on_the_sign": "yes"}, "the polarisation that reverses across the cation planes, in μC/cm²": {"r²SCAN+rVV10": 7.0, "r²SCAN": 7.5, "PBEsol": 7.4, "LDA": 7.5, "methods_agree_on_the_sign": "yes"}}, "r²SCAN+rVV10_structure_at_the_top_by_the_tetragonal_structure": {"cell_A": [[10.515, 0.0, 0.0], [0.0, 10.119, 0.0], [0.0, 0.0, 10.124]], "fractional_positions": {"Al": "0.9874 0.9958 0.0253; 0.5087 0.5082 0.5177", "Hf": "0.9785 0.0075 0.5360; 0.0063 0.2336 0.7953; 0.9884 0.4993 0.5316; 0.0038 0.7586 0.2638; 0.2324 0.2287 0.5404; 0.2213 0.7482 0.5350; 0.5113 0.2579 0.2802; 0.4964 0.2619 0.7594; 0.4895 0.5128 0.0258; 0.5311 0.7512 0.2704; 0.7515 0.0141 0.7800; 0.7331 0.2561 0.0135; 0.7349 0.2481 0.5250; 0.7423 0.7525 0.0201", "Zr": "0.0091 0.2339 0.2812; 0.9912 0.4961 0.0279; 0.0030 0.7471 0.7860; 0.2639 0.9992 0.2752; 0.2629 0.0004 0.7842; 0.2444 0.2393 0.0354; 0.2464 0.4888 0.7776; 0.2393 0.7517 0.0238; 0.4980 0.0105 0.0192; 0.4905 0.0035 0.5223; 0.4967 0.7379 0.7588; 0.7654 0.0059 0.2684; 0.7658 0.5030 0.2744; 0.7564 0.5100 0.7726; 0.7419 0.7450 0.5287", "Ce": "0.2455 0.4950 0.2771", "O": "0.1623 0.1375 0.1783; 0.1034 0.1014 0.4137; 0.1317 0.1082 0.6682; 0.0969 0.1031 0.9273; 0.0921 0.3705 0.1450; 0.1598 0.3458 0.3971; 0.0756 0.3560 0.6420; 0.1531 0.3527 0.8910; 0.1387 0.6324 0.1500; 0.1032 0.6162 0.4080; 0.1381 0.6121 0.6578; 0.0986 0.6117 0.9043; 0.0841 0.8779 0.1184; 0.1744 0.8411 0.3622; 0.0740 0.8521 0.6189; 0.1673 0.8464 0.8623; 0.4074 0.1370 0.1545; 0.3536 0.1351 0.4061; 0.3892 0.1213 0.6550; 0.3522 0.1365 0.9036; 0.3410 0.3943 0.1175; 0.4248 0.4141 0.3809; 0.3270 0.3618 0.6481; 0.4128 0.3997 0.8747; 0.3956 0.6462 0.1553; 0.3896 0.6239 0.5918; 0.3477 0.6375 0.8844; 0.3320 0.9074 0.1025; 0.4184 0.8809 0.3638; 0.3277 0.8880 0.6178; 0.4210 0.8943 0.8606; 0.6560 0.1207 0.1394; 0.6015 0.1141 0.3922; 0.6371 0.1178 0.6439; 0.5977 0.1266 0.8884; 0.5823 0.3647 0.1187; 0.6741 0.3488 0.3609; 0.5710 0.3631 0.6027; 0.6562 0.3635 0.8613; 0.6477 0.6194 0.1425; 0.5974 0.6090 0.3983; 0.6362 0.6138 0.6446; 0.5987 0.6220 0.8932; 0.5938 0.8689 0.1270; 0.6712 0.8581 0.3760; 0.5795 0.8564 0.6219; 0.6623 0.8688 0.8799; 0.9155 0.1073 0.1489; 0.8536 0.1379 0.3995; 0.8849 0.1451 0.6525; 0.8484 0.1415 0.8986; 0.8380 0.3785 0.1246; 0.9216 0.3959 0.3709; 0.8212 0.4035 0.6111; 0.9066 0.3915 0.8721; 0.8973 0.6222 0.1509; 0.8523 0.6372 0.3985; 0.8910 0.6378 0.6502; 0.8518 0.6386 0.8984; 0.8428 0.8671 0.1412; 0.9197 0.8958 0.3803; 0.8259 0.8976 0.6302; 0.9152 0.8996 0.8876"}}, "run_times": ["tighter r²SCAN+rVV10 relaxations of the phases in our DFT code, 12 runs (95 atoms): 53 to 172 s each on 8 vCPUs (AMD EPYC, Intel Xeon).", "one route's r²SCAN+rVV10 relaxations and elastic bands in our DFT code, with starts and steps from PET-MAD, 4 runs (95 atoms): 979 to 2,021 s each on 8 vCPUs (Intel Xeon).", "a search for paths with PET-MAD, and its r²SCAN+rVV10 saddles in our DFT code, 2 runs (95 atoms): 1,241 to 1,486 s each on 16 vCPUs (Intel Xeon).", "r²SCAN+rVV10 single points in our DFT code, with a search for lower electronic states and Bader charges (95 atoms): 2,269 s on 8 vCPUs (Intel Xeon).", "the phases, bands and saddle relaxed again in r²SCAN, in our DFT code, with steps from PET-MAD (95 atoms): 4,090 s on 8 vCPUs (Intel Xeon).", "tighter r²SCAN relaxations of the phases in our DFT code (95 atoms): 257 s on 8 vCPUs (AMD EPYC).", "r²SCAN single points in our DFT code, with a search for lower electronic states (95 atoms): 1,104 s on 8 vCPUs (Intel Xeon).", "the phases, bands and saddle relaxed again in PBEsol, in our DFT code, with steps from PET-MAD (95 atoms): 1,370 s on 8 vCPUs (Intel Xeon).", "tighter PBEsol relaxations of the phases in our DFT code (95 atoms): 355 s on 8 vCPUs (Intel Xeon).", "PBEsol single points in our DFT code, with a search for lower electronic states (95 atoms): 563 s on 8 vCPUs (Intel Xeon).", "the phases, bands and saddle relaxed again in LDA, in our DFT code, with steps from PET-MAD (95 atoms): 3,070 s on 8 vCPUs (Intel Xeon).", "tighter LDA relaxations of the phases in our DFT code (95 atoms): 232 s on 8 vCPUs (Intel Xeon).", "LDA single points in our DFT code, with a search for lower electronic states (95 atoms): 1,861 s on 8 vCPUs (Intel Xeon).", "HSE06 single points in our DFT code, with a search for lower electronic states (95 atoms): 2,625 s on 16 vCPUs (AMD EPYC).", "r²SCAN+rVV10 single points in our DFT code, with a search for lower electronic states and Berry phases (95 atoms): 3,745 s on 8 vCPUs (Intel Xeon).", "r²SCAN single points in our DFT code, with a search for lower electronic states and Berry phases (95 atoms): 4,320 s on 8 vCPUs (Intel Xeon).", "PBEsol single points in our DFT code, with a search for lower electronic states and Berry phases (95 atoms): 2,409 s on 8 vCPUs (Intel Xeon).", "LDA single points in our DFT code, with a search for lower electronic states and Berry phases (95 atoms): 1,081 s on 8 vCPUs (AMD EPYC).", "r²SCAN+rVV10 single points in our DFT code, with a search for lower electronic states, 2 runs (95 atoms): 310 to 613 s each on 8 vCPUs (Intel Xeon)."]}